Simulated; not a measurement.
{"formula": "Rb2TlGaF6", "space_group": "Fm-3m", "property": "effective masses", "method": {"name": "r²SCAN without spin–orbit coupling or phonons, as the bare bands' conductivity masses, averaged over each edge's carriers at 300 K", "program": "The DFT code and BoltzTraP2 26.3.1", "known_error": "Without spin–orbit coupling, masses in compounds of Tl, Pb, Bi, Po or At can be far off, and in our tests on two lead chalcogenides were about four times the measured ones or more."}, "notes": ["The distance to the next band is the least at one k-point, among the states within 0.1 eV of the edge.", "Spin–orbit coupling on its heavy atoms can change the masses markedly.", "The remaining notes are on the crystal's structure and ground state.", "Without spin–orbit coupling, the gap in r²SCAN of a halide of Tl or Pb is typically about 10% too narrow.", "With spin–orbit coupling a gap in r²SCAN is usually too narrow, so it needn't be nearer the real one than the gap without."], "caution": "The crystal's structure or ground state is in some doubt; see the notes after the results.", "structure": {"cell": {"a": 9.012}, "sites": [["Rb", "8c", 0.25, 0.25, 0.25], ["Tl", "4a", 0, 0, 0], ["Ga", "4b", 0.5, 0.5, 0.5], ["F", "24e", 0.2897, 0, 0]], "relaxed_in": "r²SCAN", "starting_structure": "a calculated one from the Materials Project"}, "values": {"electron_mass_mₑ": 0.8, "electron_density_of_states_mass_mₑ": 2.1, "effective_density_of_conduction_states_at_300_K_per_cm3": 7.7e+19, "conduction_bottom_at": "L", "distance_to_the_next_conduction_band_eV": 1.29, "hole_mass_mₑ": 1.5, "hole_density_of_states_mass_mₑ": 4.5, "effective_density_of_valence_states_at_300_K_per_cm3": 2.4e+20, "valence_top_at": "X", "distance_to_the_next_valence_band_eV": 1.99}, "ground_state": {"method": "r²SCAN", "program": "dft", "energy_above_hull_meV_per_atom": 17, "magnetic_order": "none"}, "notes_on_the_results": {"notes": ["The remaining notes are on the crystal's structure and ground state.", "Another structure of this formula, one built by analogy with a form of Rb₂KGaF₆, in space group I4/m, lies 17 meV per atom below the crystal."]}, "run_times": {"this_property": ["r²SCAN single point with band energies, 2 runs (10 atoms, 4×4×4 k-mesh): 8 s (bands at 120 k-points) and 10 s (bands at 20 k-points) on 4 vCPUs (Intel Xeon).", "r²SCAN single point with band energies, 3 runs (10 atoms, 4×4×4 k-mesh): from 5 s (bands at 210 k-points) to 10 s (bands at 320 k-points) on 16 vCPUs, summing to 22 s.", "BoltzTraP2, band interpolation and Boltzmann transport (10 atoms, 2 bands, 310 irreducible k-points): 6 s on 4 vCPUs (Intel Xeon).", "Together these used 7.5 vCPU-minutes."]}}